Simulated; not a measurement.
{"formula": "Ce2Br5", "space_group": "P2_1/m", "property": "band gap and magnetic moments under pressure", "method": {"name": "r²SCAN+U (U = 1 eV on Ce), from cells of slightly less and more volume with the shape and atoms relaxed, at 0 K", "program": "dft", "known_error": "In our tests of r²SCAN on nine mostly stiff crystals without moments, the gap's dE/d ln V was on average 1.0 eV from the measured one and its dE/dP 7 meV per GPa, though a soft crystal's error per GPa can be many times that, and those tests say nothing of a magnet's slopes."}, "notes": ["The remaining notes are on the crystal's structure and ground state.", "In our tests on UO₂, CeO₂ and CeF₃, the gap in r²SCAN+U was about 1 to 3 eV too narrow (against the measured gaps in Chen and Kaltsoyannis, J. Phys. Chem. C 126, 11426, 2022; Lukens et al., Chemical Science, 2023; and Itoh et al., Journal of Luminescence, 2009).", "r²SCAN+U can choose the wrong magnetic order, or give one to a crystal that really has none."], "caution": "The crystal's structure or ground state is in some doubt; see the notes after the results.", "values": {"gap_slope_with_pressure_meV_per_GPa": 75.1, "gap_slope_with_log_volume_eV": -1.48, "least_direct_gap_slope_with_log_volume_eV": -1.5, "log_moment_slope_with_log_volume": 0.01, "hydrostatic_bulk_modulus_GPa": 19.7}, "structure": {"cell": {"a": 7.922, "b": 4.257, "c": 13.634, "beta": 90.73}, "sites": [["Ce", "2e", 0.0672, 0.25, 0.3388], ["Ce", "2e", 0.5719, 0.25, 0.8435], ["Br", "2e", 0.1524, 0.25, 0.5676], ["Br", "2e", 0.3091, 0.25, 0.0124], ["Br", "2e", 0.6572, 0.25, 0.6258], ["Br", "2e", 0.6661, 0.25, 0.2274], ["Br", "2e", 0.9535, 0.25, 0.8225]], "relaxed_in": "r²SCAN+U (U = 1 eV on Ce)", "starting_structure": "a calculated one from the Materials Project"}, "ground_state": {"method": "r²SCAN+U", "program": "dft", "energy_above_hull_meV_per_atom": 0, "band_gap_eV": 0.27, "magnetic_order": "ferromagnetic", "kind_of_order_is_decided_in_this_method": false}, "notes_on_the_results": {"notes": ["With 1% less and more volume (steps of 0.01 in ln V), and the shape and atoms relaxed, in the same magnetic order, the pressure changes by +0.21 and −0.19 GPa, which is a bulk modulus of 19.7 GPa. Each 1% of volume changes a by 0.49%, b by 0.17% and c by 0.34%, and the angles too.", "The r²SCAN+U gap changes by +15 meV when squeezed and by −15 meV when stretched, so dE/d ln V is −1.48 eV and dE/dP is 75.1 meV per GPa.", "The gap stays direct, so the least direct gap has nearly the same slope.", "The integral of the spin density's size, which is 0.45 μB per atom, changes by −0.01% when squeezed and by +0.01% when stretched, so d ln m/d ln V is 0.01. The net moment doesn't change.", "The remaining notes are on the crystal's structure and ground state.", "The magnetic order is undecided, since the lowest states are too close to rank with confidence.", "An order of the f orbitals shifts atoms by up to 0.03 Å, which is averaged out in the structure that is given."]}, "run_times": {"this_property": ["r²SCAN+U relaxation in a fixed cell, 9 runs (14 atoms, 100 k-points, spin-polarised): from 3.1 min (1 step) to 25 min (6 steps) on 16 vCPUs (AMD EPYC), summing to 1.7 h.", "r²SCAN+U relaxation in a fixed cell, with its SCF unconverged (14 atoms, 100 k-points, spin-polarised): 6.8 min on 16 vCPUs (AMD EPYC).", "r²SCAN+U single point with band energies, 3 runs (14 atoms, 100 k-points, bands at 109 k-points, spin-polarised): 3.2 to 4.2 min each on 16 vCPUs (AMD EPYC), summing to 12 min.", "Together these used 32 vCPU-hours."]}}